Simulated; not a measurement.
{"defect": "interstitial O", "place": "1.8 Å from the electrode's outer plane at interface 1", "stack": "amorphous Ta₂O₅ between TiN(001) electrodes with 5.2 more O per nm²", "series": ["Interstitial O, in a stack of amorphous Ta₂O₅ between TiN(001) electrodes with 5.2 more O per nm², by its depth", "Interstitial O at the interface, for amorphous Ta₂O₅ between electrodes, by the electrode", "Interstitials at interface 1, in a stack of amorphous Ta₂O₅ between TiN(001) electrodes with 5.2 more O per nm², by the element"], "model": "The clean cell has 282 atoms and an area of 116 Å², with sides of 10.8 and 10.8 Å. It repeats the electrode and the oxide with no vacuum, so it's a shorted capacitor with two interfaces, whose outer planes of metal are 21.3 Å apart. The electrode is 5 atomic planes of rock-salt TiN(001). It has r²SCAN's lattice. The oxide has 6 O atoms beyond its formula for each interface. So thin a glass lies partly in layers along the electrodes. The learned potential PET-MAD melted the oxide and cooled it over 19 ps to its bulk's density, with springs that kept the electrode whole and the layers from mixing. r²SCAN took the lowest of 3 such stacks, tried 28 local disturbances on it (none of the last round lowered it by over 0.06 eV), and relaxed its atoms and period. It is one model, and a real interface has many structures. A barrier comes from a straight line through the oxide's inner potentials, extended towards the metal, though in a glass they can bend. ", "method": "Plane-wave PAW DFT, with waves that fade out about a cutoff of 510 eV and end at 561, a shifted 2×2×1 k-mesh and 0.2 eV of Gaussian smearing, extrapolated to none. The meta-GGA r²SCAN relaxed all the atoms. The screened hybrid HSE06, the meta-GGA LAK and the GGA PBEsol are single points on its structures. Each functional's last run had a search for lower electronic states, and a free spin unless a note says otherwise. A hybrid gives the oxide the widest gap of these, and is the least suited to the metal. The learned potential PET-MAD tried it in 14 voids of this region, and relaxed 29 more starts around the best. r²SCAN relaxed 3 of the resulting forms. Before r²SCAN's lowest form was chosen, another learned potential relaxed 64 distortions of the best so far, and r²SCAN relaxed 3 of the new forms that it gave. The lattice is the clean stack's. Every formation energy includes r²SCAN's step to a 4×4×1 mesh, which is −0.10 eV. The oxide's band edges are its bulk's in the same functional, lined up by the potential at its inner atoms. A glass's lie in the tails of its bands. The cell is neutral, so any charge on the defect comes from the electrodes, whose Fermi level sets it. Every value is for this cell's 8.6 × 10¹³ defects per cm², with no correction to a lone defect. Inside the oxide that density favours smaller charges, lowers a positive defect's levels and raises a negative one's. No value has vibrations or temperature.", "known_errors": "Against 10 measured barriers for electrons, in stacks with stoichiometric interfaces, HSE06 was 1.34 eV off on average (42% of their size), mostly too low. That failed our check, as it did no better between like cases than predicting no change. Against 8 measured barriers for electrons, in stacks with oxidised interfaces, HSE06 was 0.80 eV off on average (25% of their size), mostly too low. That failed our check, as it did no better between like cases than predicting no change. A defect's shift of the barrier had the measured sign in 9 of 9 cases in HSE06, as a median over sites, though 7 of those medians were under 0.1 eV. No formation energy or size of a shift was checked. Where this model's barriers differ from a real gate's, a defect inside the oxide can take another charge there, and its energy differs by about its charge times that. In r²SCAN, doubling the cell's area (at one k-point) lowered the formation energies of charged defects inside the oxide by 0.07 to 0.21 eV in HfO₂ (four cases, averaging 3.5% of their mean size) and by 0.4 to 0.5 eV in SiO₂ (three, 23%). It moved two in amorphous Al₂O₃ by −0.1 and +0.7 eV, the second of which had rebuilt the small cell's glass, and two at an interface by up to 0.06 eV. A harder search, from other random starts, agreed within 0.02 eV in 22 of 23 sampled cases, and lowered one O vacancy in a glass by 1.4 eV (23%). Both used only PET-MAD. Further starts from another learned potential lowered 5 of 50 cases by over 0.1 eV, by a median of 0.4 eV (19%) and up to 4.8, and the method says whether this case had those. No search annealed, so a lower form can still be missed, above all in a glass.", "notes": ["In r²SCAN the bonding also changed over 5 Å from the defect (O164–Ta237), which is particular to this model, and the bands' shifts include that dipole.", "So the bands' shifts may include about that much of the stack's own rearrangement."], "conventions": "A formation energy exchanges atoms with O₂ molecules. Edges and peaks count from the Fermi level, and the near atoms' places from the defect, with z rising through the oxide from interface 1 to 2. The barrier runs from the Fermi level to the oxide's conduction edge. The bands' shift fades towards a far electrode because the two are shorted. The barrier's shift follows that of the bands back to the nearer interface, and a positive one raises the electrode's effective work function. A peak is one in the density of Kohn–Sham states on the oxide's atoms near the defect, between −5 and +2.8 eV, and isn't a charge transition level. An orbital of both spins that lay wholly on those atoms would count as two states.", "formation_energy_eV": {"HSE06": -1.08, "LAK": -1.58, "r²SCAN": -1.5, "PBEsol": -1.24}, "electron_barrier_of_the_clean_interface_eV": {"HSE06": 1.35, "LAK": 1.17, "r²SCAN": 1.09, "PBEsol": 0.96}, "shift_of_that_barrier_eV": {"HSE06": 0.11, "LAK": 0.11, "r²SCAN": 0.11, "PBEsol": 0.11}, "agreement_of_the_functionals": {"formation_energy": "the same sign in all, with a spread of 0.50 eV, or 37% of its mean size", "shift_of_the_barrier": "the same sign in all, with a spread of 0.00 eV, or 0% of its mean size"}, "relaxed_structure": {"r²SCAN": {"bonds_angstrom": {"O283": {"Ti119": 1.82, "Ti118": 1.95, "Ta224": 2.18}}, "new_bonds_between_host_atoms_angstrom": {"Ti117–O252": 1.89, "Ti119–O234": 2.17, "Ta157–O275": 2.27, "O164–Ta237": 2.66}, "broken_bonds_angstrom": {"N85–Ti119": 3.32, "N115–Ti119": 2.78, "Ti119–N127": 2.94}, "largest_move_of_a_host_atom_angstrom": {"within 5 Å": 1.43, "beyond": 0.46}, "near_atoms_angstrom": {"O283": [0.0, 0.0, 0.0], "Ti119": [-1.45, 0.75, -0.79], "Ti118": [0.79, -0.58, -1.68], "Ta224": [0.55, -1.62, 1.35], "O252": [1.81, -1.47, -0.21], "O275": [-1.87, 1.4, 0.97], "N108": [0.22, 1.56, -1.98], "O181": [-0.87, -0.79, 2.25], "N114": [-1.34, -0.94, -2.0], "O212": [-0.58, -2.69, 0.16], "O234": [-2.81, -0.74, 0.03], "O136": [2.24, 1.85, 0.09], "O194": [2.17, -0.45, 2.04], "O269": [0.56, 1.9, 2.43], "Ta228": [2.33, 1.51, 1.87], "Ta157": [-2.79, -0.45, 1.94], "N107": [2.73, -0.06, -2.06]}}}, "other_minima_without_the_electronic_search": {"r²SCAN": [{"eV_higher": 0.39, "bonded_to": "two Ti and one Ta"}, {"eV_higher": 0.67, "bonded_to": "one Ta and one Ti"}, {"eV_higher": 1.11, "bonded_to": "one Ta and one Ti"}]}, "electrons": {"HSE06": {"oxide_edges_nearest_the_defect_in_the_clean_stack_eV": {"valence": -3.43, "conduction": 1.35}, "those_edges_as_the_layer_of_defects_shifts_them_eV": {"valence": -3.36, "conduction": 1.42}, "peaks_that_it_adds_in_that_gap": [{"eV": -2.92, "state": "filled", "states_on_the_near_atoms": 0.8, "mostly_on": ["O252", "O181", "O283"]}], "bader_electrons_gained_by_the_electrode": -1.16, "bader_charges": {"O283": -1.14, "Ti119": 2.25, "Ti118": 2.12, "Ta224": 3.1}, "their_changes_from_the_clean_stack": {"Ti119": 0.1, "Ti118": -0.01, "Ta224": 0.05}, "spin_on_the_near_atoms_muB": 0.0, "shift_of_the_oxide's_bands_eV_by_distance_from_that_interface": {"5 Å": 0.07, "8 Å": 0.09, "11 Å": 0.07, "14 Å": 0.06, "17 Å": 0.05}}, "LAK": {"oxide_edges_nearest_the_defect_in_the_clean_stack_eV": {"valence": -2.74, "conduction": 1.17}, "those_edges_as_the_layer_of_defects_shifts_them_eV": {"valence": -2.67, "conduction": 1.25}, "peaks_that_it_adds_in_that_gap": [{"eV": -2.32, "state": "filled", "states_on_the_near_atoms": 0.9, "mostly_on": ["O252", "O181", "O283"]}], "bader_electrons_gained_by_the_electrode": -1.15, "bader_charges": {"O283": -1.14, "Ti119": 2.22, "Ti118": 2.12, "Ta224": 3.11}, "their_changes_from_the_clean_stack": {"Ti119": 0.08, "Ti118": -0.02, "Ta224": 0.06}, "spin_on_the_near_atoms_muB": 0.0, "shift_of_the_oxide's_bands_eV_by_distance_from_that_interface": {"5 Å": 0.07, "8 Å": 0.09, "11 Å": 0.07, "14 Å": 0.06, "17 Å": 0.04}}, "r²SCAN": {"oxide_edges_nearest_the_defect_in_the_clean_stack_eV": {"valence": -2.63, "conduction": 1.09}, "those_edges_as_the_layer_of_defects_shifts_them_eV": {"valence": -2.56, "conduction": 1.16}, "peaks_that_it_adds_in_that_gap": [{"eV": -2.22, "state": "filled", "states_on_the_near_atoms": 0.9, "mostly_on": ["O252", "O181", "O283"]}], "bader_electrons_gained_by_the_electrode": -1.13, "bader_charges": {"O283": -1.11, "Ti119": 2.17, "Ti118": 2.06, "Ta224": 3.03}, "their_changes_from_the_clean_stack": {"Ti119": 0.09, "Ti118": -0.01, "Ta224": 0.05}, "spin_on_the_near_atoms_muB": 0.0, "shift_of_the_oxide's_bands_eV_by_distance_from_that_interface": {"5 Å": 0.07, "8 Å": 0.09, "11 Å": 0.07, "14 Å": 0.06, "17 Å": 0.04}}, "PBEsol": {"oxide_edges_nearest_the_defect_in_the_clean_stack_eV": {"valence": -2.3, "conduction": 0.96}, "those_edges_as_the_layer_of_defects_shifts_them_eV": {"valence": -2.23, "conduction": 1.02}, "peaks_that_it_adds_in_that_gap": [{"eV": -1.92, "state": "filled", "states_on_the_near_atoms": 0.9, "mostly_on": ["O252", "O181", "O283"]}], "bader_electrons_gained_by_the_electrode": -1.08, "bader_charges": {"O283": -1.06, "Ti119": 2.07, "Ti118": 1.95, "Ta224": 2.88}, "their_changes_from_the_clean_stack": {"Ti119": 0.09, "Ti118": -0.01, "Ta224": 0.04}, "spin_on_the_near_atoms_muB": 0.0, "shift_of_the_oxide's_bands_eV_by_distance_from_that_interface": {"5 Å": 0.07, "8 Å": 0.08, "11 Å": 0.07, "14 Å": 0.05, "17 Å": 0.04}}}, "run_times": ["survey of an interstitial's places with the learned potential PET-MAD (283 atoms): 298 s on 16 vCPUs (AMD EPYC).", "search of the defect's forms with the learned potential PET-MAD (283 atoms): 570 s on 16 vCPUs (AMD EPYC).", "relaxation with r²SCAN, 8 runs (282 to 283 atoms): 140 to 1,892 s each on 16 vCPUs (AMD EPYC).", "single point with r²SCAN, 4 runs (282 to 283 atoms): 389 to 1,446 s each on 32 vCPUs (AMD EPYC).", "relaxations with a learned potential, and not DFT (283 atoms): 8 s on one shared H100.", "single point with HSE06 (282 atoms): 228 s on one H200.", "single point with HSE06 (283 atoms): 294 s on one H100.", "single point with LAK, 2 runs (282 to 283 atoms): 669 to 1,475 s each on 32 vCPUs (AMD EPYC).", "single point with PBEsol, 2 runs (282 to 283 atoms): 450 to 995 s each on 32 vCPUs (AMD EPYC)."]}